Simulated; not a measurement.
{"step": "CH3C(C)CHCCH3* → CH3C(C)CHCCH2* + H*", "face": "Ru(0001)", "about": "Part of a network of reactions for the thermal atomic layer deposition of Ru on itself. The slab was cut from the crystal at rev-vdW-DF2's lattice (a = 2.711, c = 4.276 Å), and is 6.4 Å thick, with its lowest 50% of atoms held. In rev-vdW-DF2's tests of this slab with Cl, CO and an adatom, a finer k-mesh than the energies' moved an energy of adsorption by up to 0.01 eV (0.5%), a wider cell (where the site was the same) by 0.01 eV (0.6%), and more held layers by 0.07 eV (3.3%), where the percentages are of those energies' mean size.", "method": "Plane-wave PAW DFT in our DFT code. rev-vdW-DF2 made the structures and vibrations, from starts that learned potentials proposed, and r²SCAN+rVV10, optB88-vdW and RPBE are single points on those structures. optB88-vdW is close kin to rev-vdW-DF2, so their agreement shows little, and RPBE has no dispersion, so it binds large fragments too weakly. A star marks what is adsorbed. Each fragment is alone in its cell on a clean face, where a film that grows is crowded and rough. Energies are electronic, with no zero-point energy unless they say so. The slab is Ru64, with its lowest 32 atoms held, in a cell of 1.02 nm² by 25 Å, with a dipole correction. Its k-mesh is 2×2 shifted for structures and 3×3 shifted for energies, which are extrapolated from a Gaussian smearing of 0.2 eV. Each energy had a search for lower electronic states. rev-vdW-DF2's also tested for a magnet, and the other methods have spin only where it found one. Wavenumbers are with the slab held still, so by the reduced mass the stretch of a bond to one of its atoms is too low, by up to about half where that atom is much the lighter. Reactants and products are each at their lowest found, and apart, from runs that aren't among those timed here. Atoms count as bonded within 1.22 times the sum of their covalent radii plus 0.1 Å, and hollows of different stacking aren't told apart.", "search": "The learned potential PET-MAD began 18 scans and 40 guesses with the bonds half made, and refined the lowest, which it also tried at 24 other places. Another learned potential climbed from 32 copies of the lowest tops. DFT tried 1 of the lowest paths, and a lower one may exist. Moves between sites and conformers are taken to be faster than the step. One calculator jumped between all these structures, which is the likely cause of any warning on its trajectory's energy.", "known_errors": ["Against 15 barriers of small molecules on Ru, Rh, Ir and NiAl, derived from measurements (three are those of functionals that match molecular beams, one of them RPBE), the mean absolute error was 0.41 eV (46% of the mean size) in rev-vdW-DF2, 0.50 (55%) in r²SCAN+rVV10, 0.35 (39%) in optB88-vdW and 0.16 (18%) in RPBE. On average rev-vdW-DF2 put the 7 from the gas 0.56 eV (77%) too low, the 5 splittings on the surface 0.29 eV (31%) too low and the 3 recombinations 0.28 eV (22%) too high. In rev-vdW-DF2, 29 differences between them of over 0.2 eV (0.87 on average) were 58% off, and 86% had the right sign. So rev-vdW-DF2 missed our pass mark (0.2 eV and 25%, with differences under 50% off and 85% right in sign). RPBE met it. Trends between faces are barely tested. No measured case had a halogen, a precursor or a large ligand, or was on Mo or a silicide.", "A random 162 steps were searched again on PET-MAD alone, about three times as hard and from another seed. In rev-vdW-DF2 its top was over 0.1 eV lower (about 14% of a typical barrier) in 24, and that much higher in 11. Only 10 of the lower ones were converged saddles that lead to the products, and those were at most 0.5 eV lower.", "As a test of the program alone, VASP made r²SCAN+rVV10 single points on the same structures for 1099 steps of smaller fragments without spin. Its barriers differed from our DFT code's by a mean 0.004 eV (0.6% of their mean size), and by at most 0.03."], "outcome": "The top is a saddle that was converged on DFT's forces, with a negative curvature along its mode. DFT relaxations from its two sides gave the structures before and after it. Those could stop at 0.05 eV/Å, so either may be a shelf and no true minimum.", "top_above_the_reactants_eV": {"rev-vdW-DF2": 0.35, "r²SCAN+rVV10": 0.37, "optB88-vdW": 0.42, "RPBE": 0.41, "range": "0.07 eV, 18% of their mean size (0.07 eV without RPBE)"}, "reaction_energy_eV": {"rev-vdW-DF2": -0.28, "r²SCAN+rVV10": -0.3, "optB88-vdW": -0.22, "RPBE": -0.2, "range": "0.10 eV, 40% of their mean size (0.08 eV without RPBE)", "signs": "agree"}, "rates": {"about": "By transition-state theory, at kT/h over the highest in free energy of the top and the two sides, with no tunnelling, diffusion or count of equivalent paths. Where two fragments meet, a constant is per site, and is to be multiplied by both coverages. The adsorbate's atoms vibrate harmonically on a rigid slab, with imaginary modes and those under 50 cm⁻¹ raised to that, which understates the entropy of what is loosely bound.", "°C": [200, 300, 400], "forward": {"rev-vdW-DF2_zero_point_change_to_the_top_eV": -0.14, "rev-vdW-DF2_prefactor_over_the_top_at_300_°C_per_s": "8.6e+12", "log10_rate_constant_per_s": {"rev-vdW-DF2": [10.7, 11.1, 11.4], "r²SCAN+rVV10": [10.4, 10.9, 11.3], "optB88-vdW": [9.9, 10.5, 10.9], "RPBE": [10.0, 10.5, 10.9], "range": [0.8, 0.6, 0.5], "range_without_RPBE": [0.8, 0.6, 0.5]}}, "backward": {"rev-vdW-DF2_zero_point_change_to_the_top_eV": -0.01, "rev-vdW-DF2_prefactor_over_the_top_at_300_°C_per_s": "1.4e+13", "log10_rate_constant_per_s": {"rev-vdW-DF2": [6.6, 7.8, 8.6], "r²SCAN+rVV10": [6.1, 7.3, 8.2], "optB88-vdW": [6.4, 7.6, 8.5], "RPBE": [6.7, 7.9, 8.7], "range": [0.6, 0.6, 0.5], "range_without_RPBE": [0.5, 0.5, 0.4]}}}, "in_rev-vdW-DF2": {"apart": {"CH3C(C)CHCCH3*": "C to 3 Ru (×2); C to 1 Ru (×3); H to 1 Ru", "CH3C(C)CHCCH2*": "C to 3 Ru (×2); C to 1 Ru (×3)", "H*": "H to 3 Ru"}, "along_the_path": {"before": {"eV_against_the_top_on_the_structures_mesh": -0.35, "parting_C10–H13_Å": 1.14, "bonded": "C to 3 Ru (×2); C to 1 Ru (×3); H to 1 Ru"}, "top": {"eV_against_the_top_on_the_structures_mesh": 0.0, "parting_C10–H13_Å": 1.56, "bonded": "C to 3 Ru (×2); C to 1 Ru (×3); H to 1 Ru"}, "after": {"eV_against_the_top_on_the_structures_mesh": -0.46, "parting_C10–H13_Å": 2.37, "bonded": "C to 3 Ru (×2); C to 1 Ru (×3); H to 3 Ru"}}, "at_the_top": {"bonds_to_the_slab_Å": {"C1–Ru(s)": [1.98, 2.04, 2.08], "C2–Ru(s)": [2.24], "C7–Ru(s)": [2.31], "C9–Ru(s)": [2.07, 2.27, 2.36], "C10–Ru(s)": [2.23], "H13–Ru(s)": [1.7]}, "own_bonds_Å": {"C1–C2": 1.44, "C2–C3": 1.5, "C2–C7": 1.47, "C7–C9": 1.45, "C9–C10": 1.47}, "bader_charge_e": -0.88, "bader_charges_e": {"C1": -0.49, "C2": -0.06, "C3": 0.04, "C7": -0.1, "C9": -0.28, "C10": -0.12}, "work_function_eV": {"clean": 5.3, "with_it": 4.49}, "d_band_centre_of_the_bonded_atoms_when_clean_eV": -1.46, "largest_move_of_a_slab_atom_Å": 0.14, "wavenumbers_cm-1": "951i 108 131 173 201 227 242 277 349 358 440 451 478 522 569 605 810 819 898 945 977 1000 1058 1075 1139 1203 1256 1342 1350 1389 1418 1426 1730 2913 2946 2979 3002 3014 3029", "structure_Å": "C1 0.00 0.00 1.29; C2 0.44 1.08 2.13; C3 -0.39 1.75 3.19; H4 -0.21 1.28 4.17; H5 -1.46 1.66 2.96; H6 -0.15 2.82 3.27; C7 1.91 1.13 2.20; H8 2.39 1.72 2.99; C9 2.56 -0.04 1.66; C10 3.77 -0.64 2.25; H11 3.63 -1.63 2.69; H12 4.33 0.04 2.91; H13 5.07 -0.95 1.46; Ru(s) -1.38 -0.79 0.10; Ru(s) 1.43 -0.85 0.12; Ru(s) 0.04 1.64 0.00; Ru(s) 2.75 1.61 0.10; Ru(s) 4.13 -0.79 0.06"}}, "run_times": ["a search for a fragment's poses with the learned potential PET-MAD (77 atoms): 247 s on 16 vCPUs (AMD EPYC).", "a search for a step's saddles with the learned potential PET-MAD (77 atoms): 531 s on 16 vCPUs (AMD EPYC).", "rev-vdW-DF2 search for a saddle and its ends in our DFT code, with the learned potential PET-MAD choosing the steps (77 atoms): 283 s on 16 vCPUs (AMD EPYC).", "rev-vdW-DF2 relaxation of a slab in our DFT code (64 atoms): 29 s on 16 vCPUs (AMD EPYC).", "rev-vdW-DF2 single point on a slab in our DFT code, with a search for lower electronic states, 3 runs (64 to 77 atoms): 18 to 319 s each on 16 vCPUs (AMD EPYC).", "r²SCAN+rVV10 single point on a slab in our DFT code, with a search for lower electronic states, 2 runs (64 to 77 atoms): 115 to 151 s each on 16 vCPUs (AMD EPYC).", "optB88-vdW single point on a slab in our DFT code, with a search for lower electronic states, 2 runs (64 to 77 atoms): 35 to 51 s each on 16 vCPUs (AMD EPYC).", "RPBE single point on a slab in our DFT code, with a search for lower electronic states, 2 runs (64 to 77 atoms): 31 to 47 s each on 16 vCPUs (AMD EPYC).", "searches for saddles and their ends with a learned potential, and not DFT (77 atoms): 17 s on one shared H100.", "rev-vdW-DF2 force constants of an adsorbate by finite differences in our DFT code, 3 runs (77 atoms): 310 to 409 s each on 16 vCPUs (AMD EPYC)."]}